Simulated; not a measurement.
{"material": "amorphous SiO₂/largely crystalline HfO₂ with an oxide layer of 50% Dy and 50% Mg", "family": "dipole layers between amorphous silica and largely crystalline hafnia", "design": {"dopant": "Mg", "codopant": "Dy", "share": 50}, "added_cations_1e14_per_cm2": {"Dy": 3.63, "Mg": 3.63}, "method": "Learned potentials made this structure. NEP89 quenched the two films, and PET-MAD relaxed them, and then, with every mass set to 25 u, melted the middle of the stack at 5000 K, held it at 3200 K for 4.5 ps, cooled it to 1400 K in 9 ps and then to 100 K, and relaxed it. r²SCAN in our DFT code at 500 eV (PAW, Γ point, dipole correction) then relaxed it for up to 12 steps, towards 0.12 eV/Å. Atoms tagged 0 stayed where the potentials put them, and those tagged 2 moved as one body. The undoped stacks' and crystalline oxides' values were calculated beforehand in our DFT code, with the same PAW files. A threshold shift is the vacuum step of a blank, which is the same stack with a layer of HfO₂, less this stack's. The learned potential is poor for open 4f shells, so it melted Y in place of Dy, and only the DFT relaxation tells the two apart. There Dy is trivalent, with its 4f electrons held in the core, so their levels are left out of the gap.", "check_against_measurements": "This method missed its check: for six elements, differences between mean shifts were 0.32 V off, where 0.25 was allowed and predicting no change gives 0.44. That supports a large change's direction, and not its size. The other quantities are unchecked. Measured with Dy alone, in other stacks: about −0.25 V from a 1 nm cap, of which an unknown share reached the interface (Van Elshocht et al., Journal of Vacuum Science and Technology B 27, 209, 2009).", "limits": "There is no silicon channel, gate metal or fixed charge, and the layer was put at the interface by hand. The potentials have no explicit long-range electrostatics. PET-MAD's energies favour large dipoles more than r²SCAN's do, so it probably exaggerates differences between layers. The slab's free faces can set its gap. The melt's height is fixed by an assumed volume for each oxide, which the added thickness mostly repeats.", "note": "This is one small glass. Its step scatters from glass to glass by 0.6 to 1.2 V, depending on the layer, so only the mean of many is a prediction. A state's shares are as our DFT code divides it among the atoms, and another division would give other shares.", "caution": "Some of these results are doubtful; see the notes after them.", "zero_of_the_shifts": "The blank only adds HfO₂ to HfO₂, which should shift nothing, yet its vacuum step lies 0.26 ± 0.05 V from that of the stack with no layer, for an unknown cause. So the zero of these shifts is unsure by about that much, and those from the blank were mostly more negative than the measured ones.", "threshold_shift_of_all_cells_V": {"mean": -0.388, "standard_error": 0.078, "cells": 128, "mean_from_the_stack_with_no_layer": -0.124}, "r2SCAN": {"vacuum_step_hafnia_less_silica_eV": 0.349, "slab_gap_eV": 3.445, "highest_filled_state_shares": {"Si": 0.0, "O": 0.95, "Hf": 0.04, "Dy": 0.0, "Mg": 0.0}, "lowest_empty_state_shares": {"Si": 0.25, "O": 0.66, "Hf": 0.01, "Dy": 0.03, "Mg": 0.04}, "threshold_shift_V": -2.182, "largest_force_left_eV_per_angstrom": 0.156, "dopants": {"Dy": {"effective_coordination_number": 5.79, "oxygen_bond_angstrom": 2.265, "share_of_its_oxygens_on_Si": 0.61, "share_of_its_oxygens_on_Hf": 0.52}, "Mg": {"effective_coordination_number": 4.3, "oxygen_bond_angstrom": 2.061, "share_of_its_oxygens_on_Si": 0.48, "share_of_its_oxygens_on_Hf": 0.71}}, "Si_O_Si_bridges": 37, "oxygens_on_one_Si": 22, "O_O_bonds": 0}, "structure_from_the_learned_potentials": {"cell_angstrom": [10.5, 10.5, 29.0], "elements": "Si O O O O Si O Si O O O O O O O O Si O O O O Si Si O Si Si Si Si O O O O O O O O O Si O O O Si Si O O O Si O Si Si Si Si O O Si O O O O O O O Si Si O O Si Si O Si O O Hf O O O Hf O O Hf O Hf Hf Hf O O O Hf Hf Hf O O O O O O O O O O O Hf O Hf Hf O O O Hf Hf O Hf O Hf O O O O O Hf Hf O O O O O Hf O O O O Hf Hf O Hf O O O O O O O Hf Hf O O O O Dy O Mg O O Dy Mg Dy Mg O Dy O O Mg", "tags": "111110011001101000000000011101110111111111001001100110110110101100000001212111111121211212121212122122221121111111212222212221112212211122221222111111111111111111", "positions_angstrom": [[3.613, 10.211, 12.35], [7.831, 5.491, 12.303], [10.069, 0.339, 15.506], [3.026, 8.723, 12.613], [4.14, 10.432, 10.794], [8.188, 0.898, 7.139], [1.486, 5.811, 5.49], [5.554, 3.078, 13.495], [0.581, 7.758, 11.345], [5.612, 6.841, 7.487], [10.018, 4.666, 8.749], [8.876, 3.54, 11.292], [9.203, 7.734, 14.398], [2.063, 1.444, 8.11], [9.107, 9.02, 10.477], [3.98, 1.221, 6.161], [5.26, 0.381, 6.732], [0.76, 6.857, 7.805], [5.217, 0.581, 8.333], [10.128, 4.132, 6.243], [8.543, 2.496, 7.466], [6.962, 6.324, 8.285], [1.515, 7.2, 6.399], [6.756, 0.891, 6.327], [4.861, 9.972, 9.441], [1.118, 6.269, 11.524], [9.656, 2.047, 11.114], [8.534, 0.2, 16.049], [9.312, 0.175, 6.165], [5.492, 4.686, 13.571], [0.09, 2.145, 12.425], [4.942, 7.057, 12.094], [3.102, 7.544, 6.613], [2.489, 0.764, 12.729], [6.888, 2.279, 14.13], [5.833, 2.661, 11.915], [6.371, 9.373, 10.082], [10.408, 4.118, 15.384], [1.144, 10.152, 10.338], [10.477, 1.808, 9.687], [6.618, 5.594, 9.704], [7.78, 8.482, 14.21], [1.259, 4.335, 6.204], [4.125, 8.691, 8.748], [1.524, 5.662, 10.085], [7.865, 5.227, 7.42], [2.407, 1.551, 6.48], [0.356, 5.706, 15.32], [9.989, 7.133, 15.696], [0.943, 5.465, 8.626], [9.067, 4.085, 7.498], [7.908, 9.183, 9.423], [7.933, 1.58, 16.681], [0.387, 9.993, 8.029], [0.077, 9.283, 11.263], [9.224, 4.056, 14.135], [1.448, 0.438, 5.784], [8.427, 1.04, 11.195], [2.439, 6.178, 12.393], [7.754, 7.709, 8.718], [0.963, 2.933, 15.092], [8.077, 10.421, 8.484], [9.156, 4.611, 12.558], [3.569, 7.209, 12.879], [0.643, 8.482, 5.847], [5.111, 9.277, 6.408], [0.287, 9.986, 6.406], [4.492, 8.036, 7.291], [2.027, 2.975, 5.746], [0.948, 0.635, 9.03], [1.867, 4.512, 7.707], [9.562, 3.934, 16.751], [8.619, 9.764, 21.971], [8.588, 6.244, 19.799], [4.738, 9.757, 23.458], [4.309, 2.437, 14.302], [1.079, 1.288, 19.729], [6.202, 1.686, 18.866], [2.333, 0.555, 15.424], [2.484, 4.538, 19.158], [7.455, 8.819, 12.672], [1.456, 7.782, 19.624], [0.784, 1.002, 23.068], [4.287, 0.673, 15.312], [7.504, 1.015, 21.688], [8.273, 9.734, 19.849], [0.8, 8.048, 15.897], [6.036, 1.01, 23.082], [5.531, 5.977, 15.144], [3.376, 6.248, 21.977], [4.908, 9.717, 16.568], [1.929, 9.75, 23.496], [4.74, 4.553, 18.799], [4.738, 6.251, 23.459], [3.162, 2.561, 19.889], [1.931, 6.247, 23.496], [0.78, 3.288, 19.272], [7.184, 6.263, 23.51], [1.933, 2.748, 23.495], [10.423, 8.41, 18.54], [4.788, 4.507, 21.494], [0.786, 8.0, 23.073], [4.784, 1.005, 21.496], [0.785, 4.5, 23.072], [0.848, 0.95, 13.822], [1.658, 9.802, 19.936], [4.741, 2.759, 23.451], [4.366, 9.71, 19.392], [8.191, 0.964, 18.868], [8.458, 7.995, 18.611], [2.293, 1.063, 18.052], [5.888, 3.457, 17.758], [4.886, 10.402, 13.384], [9.539, 4.466, 18.969], [10.031, 1.014, 21.484], [2.466, 4.42, 17.171], [10.036, 8.008, 21.489], [4.788, 7.999, 21.499], [9.988, 9.763, 23.442], [6.035, 4.51, 23.084], [8.622, 6.263, 21.977], [6.374, 4.366, 16.033], [7.506, 8.011, 21.692], [7.184, 2.761, 23.504], [7.181, 9.761, 23.501], [7.478, 4.344, 18.506], [4.259, 1.082, 18.945], [8.953, 6.913, 16.895], [2.258, 1.0, 21.68], [9.99, 6.258, 23.45], [8.294, 9.7, 17.293], [8.62, 2.764, 21.973], [3.374, 9.751, 21.979], [6.418, 7.511, 18.662], [4.716, 8.325, 17.949], [3.048, 6.367, 19.9], [10.033, 4.512, 21.488], [2.262, 7.998, 21.687], [7.506, 4.517, 21.693], [2.258, 4.499, 21.682], [10.182, 0.789, 18.419], [9.992, 2.76, 23.444], [6.037, 8.007, 23.086], [3.374, 2.751, 21.974], [4.56, 6.587, 16.798], [3.71, 6.819, 14.452], [2.594, 8.119, 17.892], [8.789, 2.652, 19.836], [6.963, 0.605, 12.648], [4.422, 1.985, 16.969], [2.346, 2.528, 16.556], [10.476, 9.957, 12.718], [0.025, 5.367, 12.282], [2.401, 6.486, 16.313], [6.87, 4.087, 11.04], [6.824, 7.189, 11.387], [7.902, 3.232, 15.541], [0.746, 5.809, 18.95], [1.004, 9.874, 17.196], [6.674, 7.514, 14.84], [7.695, 10.059, 14.768], [6.393, 5.672, 19.53]]}, "structure_after_r2SCAN": {"cell_angstrom": [10.5, 10.5, 29.0], "elements": "Si O O O O Si O Si O O O O O O O O Si O O O O Si Si O Si Si Si Si O O O O O O O O O Si O O O Si Si O O O Si O Si Si Si Si O O Si O O O O O O O Si Si O O Si Si O Si O O Hf O O O Hf O O Hf O Hf Hf Hf O O O Hf Hf Hf O O O O O O O O O O O Hf O Hf Hf O O O Hf Hf O Hf O Hf O O O O O Hf Hf O O O O O Hf O O O O Hf Hf O Hf O O O O O O O Hf Hf O O O O Dy O Mg O O Dy Mg Dy Mg O Dy O O Mg", "tags": "111110011001101000000000011101110111111111001001100110110110101100000001212111111121211212121212122122221121111111212222212221112212211122221222111111111111111111", "positions_angstrom": [[3.574, 10.282, 12.31], [7.692, 5.457, 12.268], [10.14, 0.435, 15.257], [2.951, 8.809, 12.532], [4.212, 10.485, 10.793], [8.188, 0.898, 7.139], [1.486, 5.811, 5.49], [5.321, 3.16, 13.483], [0.623, 7.795, 11.218], [5.612, 6.841, 7.487], [10.018, 4.666, 8.749], [8.769, 3.566, 11.156], [9.225, 7.843, 14.093], [2.063, 1.444, 8.11], [9.163, 9.08, 10.416], [3.98, 1.221, 6.161], [5.26, 0.381, 6.732], [0.76, 6.857, 7.805], [5.217, 0.581, 8.333], [10.128, 4.132, 6.243], [8.543, 2.496, 7.466], [6.962, 6.324, 8.285], [1.515, 7.2, 6.399], [6.756, 0.891, 6.327], [4.861, 9.972, 9.441], [1.091, 6.303, 11.466], [9.558, 2.069, 11.023], [8.626, 0.33, 15.822], [9.312, 0.175, 6.165], [5.27, 4.766, 13.595], [-0.005, 2.206, 12.316], [4.755, 7.091, 11.87], [3.102, 7.544, 6.613], [2.486, 0.905, 12.507], [6.655, 2.327, 14.107], [5.643, 2.734, 11.902], [6.36, 9.352, 10.027], [10.519, 4.236, 15.138], [1.223, 10.168, 10.3], [10.422, 1.779, 9.63], [6.575, 5.608, 9.686], [7.806, 8.607, 13.98], [1.259, 4.335, 6.204], [4.125, 8.691, 8.748], [1.578, 5.663, 10.063], [7.865, 5.227, 7.42], [2.407, 1.551, 6.48], [0.414, 5.834, 15.024], [10.055, 7.272, 15.389], [0.943, 5.465, 8.626], [9.067, 4.085, 7.498], [7.915, 9.184, 9.427], [8.082, 1.744, 16.414], [0.387, 9.993, 8.029], [0.121, 9.315, 11.202], [9.25, 4.09, 13.968], [1.448, 0.438, 5.784], [8.299, 1.101, 11.086], [2.315, 6.228, 12.467], [7.754, 7.709, 8.718], [1.086, 3.071, 14.807], [8.077, 10.421, 8.484], [9.07, 4.639, 12.404], [3.483, 7.288, 12.81], [0.643, 8.482, 5.847], [5.111, 9.277, 6.408], [0.287, 9.986, 6.406], [4.492, 8.036, 7.291], [2.027, 2.975, 5.746], [0.948, 0.635, 9.03], [1.867, 4.512, 7.707], [9.775, 4.074, 16.552], [9.081, 9.962, 21.625], [9.004, 6.396, 19.471], [5.201, 9.956, 23.112], [4.072, 2.5, 14.277], [1.19, 1.516, 19.326], [6.441, 1.755, 18.625], [2.482, 0.505, 15.201], [2.903, 4.72, 18.792], [7.395, 8.953, 12.466], [1.552, 8.016, 19.378], [1.247, 1.201, 22.722], [4.431, 0.654, 15.336], [7.966, 1.214, 21.342], [8.585, 9.909, 19.553], [0.843, 8.202, 15.604], [6.498, 1.208, 22.736], [5.547, 6.13, 15.113], [3.838, 6.447, 21.631], [4.878, 9.975, 16.931], [2.392, 9.949, 23.15], [5.054, 4.787, 18.508], [5.201, 6.45, 23.113], [3.655, 2.802, 19.515], [2.393, 6.446, 23.15], [1.182, 3.538, 18.925], [7.646, 6.462, 23.164], [2.396, 2.947, 23.149], [10.535, 8.486, 18.223], [5.251, 4.706, 21.148], [1.249, 8.199, 22.727], [5.247, 1.204, 21.15], [1.248, 4.699, 22.726], [0.909, 1.058, 13.677], [1.594, 10.022, 19.518], [5.204, 2.958, 23.105], [4.257, 9.841, 19.488], [8.405, 1.137, 18.625], [8.59, 8.14, 18.328], [2.535, 1.254, 17.753], [6.151, 3.56, 17.584], [4.833, 10.439, 13.37], [9.884, 4.635, 18.625], [10.494, 1.213, 21.138], [2.844, 4.601, 16.803], [10.498, 8.207, 21.143], [5.251, 8.198, 21.153], [10.451, 9.962, 23.096], [6.498, 4.709, 22.738], [9.084, 6.462, 21.631], [6.563, 4.572, 15.891], [7.969, 8.21, 21.345], [7.647, 2.96, 23.158], [7.644, 9.96, 23.155], [7.767, 4.396, 18.345], [4.463, 1.108, 18.619], [9.001, 7.066, 16.578], [2.72, 1.199, 21.334], [10.452, 6.457, 23.104], [8.349, 9.851, 17.063], [9.082, 2.963, 21.627], [3.837, 9.95, 21.633], [6.592, 7.552, 18.601], [4.732, 8.255, 18.237], [3.509, 6.705, 19.473], [10.496, 4.71, 21.142], [2.724, 8.197, 21.341], [7.968, 4.716, 21.347], [2.72, 4.698, 21.336], [10.353, 1.004, 17.989], [10.454, 2.958, 23.098], [6.5, 8.206, 22.74], [3.836, 2.95, 21.628], [4.648, 6.883, 16.704], [3.753, 7.013, 14.372], [2.661, 8.381, 17.653], [9.265, 2.786, 19.519], [6.818, 0.722, 12.544], [4.71, 2.156, 16.717], [2.757, 2.821, 16.018], [10.516, 10.028, 12.622], [-0.113, 5.444, 12.07], [2.427, 6.714, 16.228], [6.72, 4.092, 10.999], [6.701, 7.193, 11.388], [7.926, 3.335, 15.27], [1.175, 6.03, 18.463], [1.187, 10.025, 16.953], [6.684, 7.611, 14.548], [7.724, 10.178, 14.568], [6.689, 5.676, 19.434]]}, "notes_on_the_results": {"known_limit": "Where our DFT code holds a lanthanide's 4f shell in the core, it uses pslibrary's PAW files with an added f projector. That projector was set by agreement with VASP, so a repeat in VASP isn't wholly independent. "}, "run_times": ["melt and quench of 2 cells with the learned potential PET-MAD, 64 runs (162 atoms): 2,444 to 7,464 s each on 4 vCPUs (AMD EPYC, Intel Xeon).", "r²SCAN relaxation in our DFT code, 128 runs (162 atoms): 111 to 1,557 s each on 16 vCPUs (AMD EPYC, Intel Xeon).", "HSE06 single point in our DFT code, 4 runs (162 atoms): 434 to 1,188 s each on 16 vCPUs (AMD EPYC, Intel Xeon)."]}